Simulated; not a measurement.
{"title": "H* + Br* → HBr(g), at the two atoms of one dimer (Si–H and Ge–Br) on otherwise H-covered Si(001)-2×1", "sort": "recombinative desorption", "process": "epitaxy on Si from the vapour, or its doping, pretreatment or contamination", "equation": "H* + Br* → HBr(g)", "surface": "H-covered Si(001)-2×1: rows of dimers, eight to a cell. Each dangling bond bears H, except at the reacting site. The site is the two atoms of one dimer (Si and Ge), of which the first bears H and the second Br. In the equation, * marks a group on the surface.", "series": [{"series": "recombinative desorption, as the reaction changes (crystal: Si; face: (001)-2×1; cover of the other sites: H; site: the two atoms of one dimer; site's atoms: Si and Ge)", "what_changes": "the reaction", "here": "H* + Br* → HBr(g), at the two atoms of one dimer (Si–H and Ge–Br)"}, {"series": "recombinative desorption, as the cover of the other sites changes (reaction: H* + Br* → HBr(g); crystal: Si; face: (001)-2×1; at the two atoms of one dimer (Si–H and Ge–Br))", "what_changes": "the cover of the other sites", "here": "H"}, {"series": "recombinative desorption, as the site changes (reaction: H* + Br* → HBr(g); crystal: Si; face: (001)-2×1; cover of the other sites: H; site's atoms: Si and Ge)", "what_changes": "the site", "here": "at the two atoms of one dimer (Si–H and Ge–Br)"}], "method": {"slab": "The slab has 7 atomic layers, and was built at the bulk's r²SCAN+rVV10 lattice constants. Its lowest two layers are held, as is the underside's ending of H. The top's reconstruction and cover were chosen, and weren't tested against others. For this record DFT relaxed all but the 64 held atoms of the slab's 160 (GeSi₁₁₁H₄₇Br), in a periodic cell of 15.37 by 15.37 Å at 90° (2.36 nm²) that is 25 Å high.", "dft": "Plane-wave PAW DFT in our DFT code, with a cutoff of 510 eV (around which the plane waves fade out), the single k-point (0.25, 0.25), Gaussian smearing of 0.02 eV and a dipole correction. Each gas is one molecule in a box, at the same cutoff. Structures were converged on r²SCAN+rVV10's own forces, to 0.03 eV/Å unless a doubt says otherwise, by our optimiser, in which a learned potential only chooses the next point. Each energy is then a single point with a search for lower electronic states, magnetic ones included. The values in HSE06-D3(BJ), rev-vdW-DF2, RPBE and ωB97M-V are such single points on r²SCAN+rVV10's structures, and not those methods' own minima or saddles. RPBE has no dispersion term, so can put a state that dispersion binds, as it does a large adsorbed molecule, far too high.", "search": "Paths were searched with the potential PET-MAD (PET-MAD-S 1.6, learned from r²SCAN without spin), with D3(BJ) added. From 3 choices of reacting atoms it relaxed 189 poses with the bonds half made, tried to climb from 3 of them to saddles, and drove the bonds from 20 other starts, and found 20 paths, repeats included. 4 of the lowest paths were then tried in DFT. The record gives one that runs downhill from the gas if there is one, and otherwise the lowest, preferring those without side reactions. Each saddle has a negative curvature in DFT, and was followed down on both sides. A lower path, or another reaction altogether, may exist.", "clusters": "A value “on a cluster” is the slab's in ωB97M-V, plus the named method's less ωB97M-V's on H13BrGeSi8, which is cut from each structure around the reacting atoms, with H on its 12 cut bonds. A gas is its own cluster. Those runs are our DFT code's, all-electron and scalar-relativistic, with the functionals in x2c-TZVPPall with added diffuse functions, and with no counterpoise correction. CCSD(T) is on restricted Hartree–Fock orbitals, with a frozen core and frozen natural orbitals, in x2c-TZVPPall, and MP2 adds the step to x2c-QZVPPall with diffuse functions, without extrapolating. Whatever the cluster leaves out, such as most of a molecule's binding by dispersion, stays the hybrid's. As a test of the cut, the change from r²SCAN+rVV10 to ωB97M-V in the barrier differs by 0.01 eV between cluster and slab, or 0% of that value.", "zero_point_terms": "They are harmonic, from the vibrations of 8 atoms at and around the reacting bonds, with all the others held. Each is for r²SCAN+rVV10's own states, and needn't suit a method whose value is between others."}, "known_errors": ["This sort of step missed our check against measurements. Against 6 measured barriers to the desorption of H₂ from Si, Ge and diamond, and of HCl and HBr from Ge, with zero-point terms added and the lowest of our mechanisms for each, r²SCAN+rVV10 was off by 0.33 eV on average (15% of their mean size), and too high in 4. On the same structures the error was 0.34 eV (15%) in HSE06-D3(BJ), 0.43 eV (19%) in rev-vdW-DF2, 0.49 eV (21%) in RPBE. Of 8 differences over 0.3 eV between those cases, r²SCAN+rVV10 had the right sign in 8, and was off by 0.63 eV (39%) on average. Most of the references rest on desorption peaks with an assumed prefactor, and are uncertain by about 15%. The largest misses, on diamond, are each for one mechanism. ", "In 94 random steps of this kind, a second search with two to four times the tries found a path more than 0.1 eV lower, or one with no barrier, in 6, where barriers averaged 1.0 eV. Six slower ones hadn't ended, and neither search can find a mechanism that wasn't among its routes.", "On our structures, mostly of non-metals, VASP's single points repeated 133 of r²SCAN+rVV10's barriers to 0.008 eV on average (1% of their mean size), and 159 reaction energies to 0.012 eV (1%). A finer k-mesh moved such values by under 0.01 eV on average (under 1%), and by 0.17 eV at most.", "Energies are electronic ones, extrapolated to no smearing, with no zero-point, thermal or entropy terms and no spin–orbit coupling. They hold for this slab and coverage, and the slab's size wasn't varied for this case."], "doubts": ["Some of these results are doubtful; see the notes after them."], "reacting_bonds": {"site_and_mechanism": "the two groups join and leave", "bonds_to_form": ["H159–Br160"], "bonds_to_break": ["Si11–H159"], "pairs_that_the_search_drew_together": ["Ge12–H159"], "bonds_free_to_break_or_stay": ["Ge12–Br160"]}, "outcome": "One saddle was found on the path. The path's largest rise is from the surface before the step to the products apart.", "values": [{"quantity": "barrier", "definition": "The energy of the saddle less that of the surface before the step.", "eV": {"r²SCAN+rVV10": 2.51, "CCSD(T) on a cluster": 2.51, "HSE06-D3(BJ)": 2.45, "rev-vdW-DF2": 2.25, "RPBE": 2.23, "ωB97M-V": 2.53}, "agreement": "The slab's 4 methods with dispersion span 0.28 eV, or 11% of r²SCAN+rVV10's value.", "zero_point_term_to_add_eV": {"r²SCAN+rVV10": -0.06}}, {"quantity": "reverse barrier", "definition": "The energy of the saddle less that of the path's end.", "eV": {"r²SCAN+rVV10": 0.01, "CCSD(T) on a cluster": 0.0, "HSE06-D3(BJ)": 0.02, "rev-vdW-DF2": 0.02, "RPBE": -0.01, "ωB97M-V": 0.01}, "agreement": "The slab's 4 methods with dispersion span 0.01 eV.", "zero_point_term_to_add_eV": {"r²SCAN+rVV10": -0.01}}, {"quantity": "largest rise", "definition": "Each method's own largest rise from one state to a later one, between the reactants and the products, among the states that it calculated. In r²SCAN+rVV10 it's from the surface before the step to the products apart.", "eV": {"r²SCAN+rVV10": 2.7, "CCSD(T) on a cluster": 2.71, "HSE06-D3(BJ)": 2.71, "rev-vdW-DF2": 2.41, "RPBE": 2.24, "ωB97M-V": 2.78}, "agreement": "The slab's 4 methods with dispersion span 0.37 eV, or 14% of r²SCAN+rVV10's value.", "zero_point_term_to_add_eV": {"r²SCAN+rVV10": -0.08}}, {"quantity": "reaction energy", "definition": "The energy of the products apart less that of the surface before the step. It's negative where the step releases energy. The surface after is the lowest of 3 relaxed forms.", "eV": {"r²SCAN+rVV10": 2.7, "CCSD(T) on a cluster": 2.71, "HSE06-D3(BJ)": 2.71, "rev-vdW-DF2": 2.41, "RPBE": 2.06, "ωB97M-V": 2.78}, "agreement": "The slab's 4 methods with dispersion agree on the sign, and span 0.37 eV, or 14% of r²SCAN+rVV10's value. RPBE, without dispersion, has the same sign as r²SCAN+rVV10.", "zero_point_term_to_add_eV": {"r²SCAN+rVV10": -0.08}}, {"quantity": "reaction energy before anything leaves", "definition": "The energy of the path's end less that of the surface before the step.", "eV": {"r²SCAN+rVV10": 2.5, "CCSD(T) on a cluster": 2.5, "HSE06-D3(BJ)": 2.44, "rev-vdW-DF2": 2.23, "RPBE": 2.24, "ωB97M-V": 2.52}, "agreement": "The slab's 4 methods with dispersion agree on the sign, and span 0.29 eV, or 12% of r²SCAN+rVV10's value. RPBE, without dispersion, has the same sign as r²SCAN+rVV10.", "zero_point_term_to_add_eV": {"r²SCAN+rVV10": -0.05}}, {"quantity": "desorption energy of what leaves", "definition": "The energy of the products apart less that of the path's end. It includes the surface's relaxation afterwards, and no barrier to it was searched for.", "eV": {"r²SCAN+rVV10": 0.2, "CCSD(T) on a cluster": 0.21, "HSE06-D3(BJ)": 0.28, "rev-vdW-DF2": 0.17, "RPBE": -0.18, "ωB97M-V": 0.26}, "agreement": "The slab's 4 methods with dispersion agree on the sign, and span 0.11 eV, or 55% of r²SCAN+rVV10's value. RPBE, without dispersion, has the opposite sign to r²SCAN+rVV10.", "zero_point_term_to_add_eV": {"r²SCAN+rVV10": -0.03}}], "rate_constants": {"about": "log₁₀ of rates in s⁻¹ over one saddle at one site, by harmonic transition-state theory. Each takes its method's energies, and r²SCAN+rVV10's quantum vibrations of the atoms that the zero-point terms cover, with those under 50 cm⁻¹ raised to that. The spread is that of the methods with dispersion. It isn't the whole error, since tunnelling, other paths, anharmonic motion and the other atoms' entropy are left out. None is given where a barrier is too low for the theory, or from a molecule that the method binds by under 3kT. They haven't been checked against measurements, and aren't rates of growth or etching.", "tables": [{"of": "From the surface before the step over the saddle. The products lie above this saddle, so the whole step can be far slower.", "rates": [{"celsius": 400, "log10_per_second": {"r²SCAN+rVV10": -4.4, "CCSD(T) on a cluster": -4.4, "HSE06-D3(BJ)": -4.0, "rev-vdW-DF2": -2.5, "RPBE": -2.3, "ωB97M-V": -4.6}, "spread_in_decades": 2.1}, {"celsius": 600, "log10_per_second": {"r²SCAN+rVV10": -0.1, "CCSD(T) on a cluster": -0.1, "HSE06-D3(BJ)": 0.2, "rev-vdW-DF2": 1.4, "RPBE": 1.5, "ωB97M-V": -0.2}, "spread_in_decades": 1.6}, {"celsius": 800, "log10_per_second": {"r²SCAN+rVV10": 2.6, "CCSD(T) on a cluster": 2.6, "HSE06-D3(BJ)": 2.9, "rev-vdW-DF2": 3.8, "RPBE": 3.9, "ωB97M-V": 2.5}, "spread_in_decades": 1.3}, {"celsius": 1000, "log10_per_second": {"r²SCAN+rVV10": 4.5, "CCSD(T) on a cluster": 4.5, "HSE06-D3(BJ)": 4.7, "rev-vdW-DF2": 5.5, "RPBE": 5.6, "ωB97M-V": 4.4}, "spread_in_decades": 1.1}]}]}, "notes": ["HSE06-D3(BJ)'s values are less sure, since the program warned of the surface after the step (dispersion reference change)."], "states": {"about": "All of these are r²SCAN+rVV10's, unless a key names another method. An atom's number is its place in the cell, and a bonded neighbour is any atom within about 1.3 times the sum of the covalent radii, which at a saddle can be a mere contact. Energies count from the surface before the step, with any arriving gas far away. An imaginary wavenumber is from DFT's curvature along a direction that the optimiser's model gave, so its size is a lower limit. Stiff vibrations are the harmonic ones above 1300 cm⁻¹, of the atoms around the reacting bonds alone. Bader's charges are left out where their basins were doubtful, and on a slab with covalent bonds between like atoms, where their signs can mislead. Löwdin's are on another scale, and are too positive by the electrons that their orbitals miss, as their mean shows. A slab's gap and edges are those of the whole thin slab at its k-points, surface states and underside included, so they aren't the material's own. Those points omit Γ, so they can overstate even the slab's gap, and serve only to compare states. Where a molecule has no bound empty level, its LUMO is a state of its box. The dipole is the whole cell's, and is positive where its positive end is on top.", "in_order": [{"state": "the surface before the step", "is": "a minimum", "energy_eV": 0.0, "lengths_Å": {"H159–Br160": 3.9, "Si11–H159": 1.49, "Ge12–H159": 3.28, "Ge12–Br160": 2.35}, "stiff_vibrations_per_cm": [2172], "bonded_neighbours_Å": {"Si11": "H159 1.49, Si27 2.35, Si23 2.35, Ge12 2.45", "Ge12": "Br160 2.35, Si28 2.39, Si24 2.39, Si11 2.45", "H159": "Si11 1.49", "Br160": "Ge12 2.35"}, "loewdin_charges_e": {"Si11": 0.17, "Ge12": 0.18, "H159": -0.04, "Br160": -0.23, "mean of all atoms": 0.04}, "gap_eV": {"r²SCAN+rVV10": 1.97, "HSE06-D3(BJ)": 2.43}, "band_edges_from_the_vacuum_eV": {"r²SCAN+rVV10": {"highest_filled": -5.53, "lowest_empty": -3.56}, "HSE06-D3(BJ)": {"highest_filled": -5.79, "lowest_empty": -3.36}}, "dipole_e_Å": -0.01}, {"state": "the path's start", "is": "a minimum", "energy_eV": 0.0, "lengths_Å": {"H159–Br160": 3.93, "Si11–H159": 1.49, "Ge12–H159": 3.29, "Ge12–Br160": 2.35}}, {"state": "the saddle", "is": "a saddle", "energy_eV": 2.51, "lengths_Å": {"H159–Br160": 1.42, "Si11–H159": 4.06, "Ge12–H159": 3.3, "Ge12–Br160": 3.01}, "angles_deg": {"Si11–H159–Br160": 91, "Ge12–Br160–H159": 89}, "imaginary_wavenumber_per_cm": 108, "stiff_vibrations_per_cm": [2591], "bonded_neighbours_Å": {"Si11": "Si27 2.39, Si23 2.40, Ge12 2.41", "Ge12": "Si24 2.39, Si28 2.39, Si11 2.41", "H159": "Br160 1.42", "Br160": "H159 1.42"}, "loewdin_charges_e": {"Si11": -0.16, "Ge12": 0.14, "H159": 0.22, "Br160": 0.01, "mean of all atoms": 0.04}, "gap_eV": {"r²SCAN+rVV10": 1.41, "HSE06-D3(BJ)": 1.82}, "dipole_e_Å": 0.36}, {"state": "the path's end", "is": "a minimum", "energy_eV": 2.5, "lengths_Å": {"H159–Br160": 1.43, "Si11–H159": 4.38, "Ge12–H159": 3.21, "Ge12–Br160": 2.99}, "stiff_vibrations_per_cm": [2491], "bonded_neighbours_Å": {"Si11": "Si27 2.39, Si23 2.40, Ge12 2.41", "Ge12": "Si24 2.39, Si28 2.39, Si11 2.41", "H159": "Br160 1.43", "Br160": "H159 1.43"}, "loewdin_charges_e": {"Si11": -0.15, "Ge12": 0.14, "H159": 0.21, "Br160": 0.01, "mean of all atoms": 0.04}, "gap_eV": {"r²SCAN+rVV10": 1.42, "HSE06-D3(BJ)": 1.83}, "dipole_e_Å": 0.29}, {"state": "the surface after the step", "is": "a minimum", "bonded_neighbours_Å": {"Si11": "Si23 2.33, Si27 2.33, Ge12 2.40", "Ge12": "Si11 2.40, Si28 2.46, Si24 2.46"}, "loewdin_charges_e": {"Si11": 0.27, "Ge12": -0.19, "mean of all atoms": 0.04}, "gap_eV": {"r²SCAN+rVV10": 1.23, "HSE06-D3(BJ)": 1.64}, "band_edges_from_the_vacuum_eV": {"r²SCAN+rVV10": {"highest_filled": -5.28, "lowest_empty": -4.05}, "HSE06-D3(BJ)": {"highest_filled": -5.47, "lowest_empty": -3.83}}, "dipole_e_Å": 0.15}, {"state": "the leaving gas", "is": "a molecule of HBr", "lengths_Å": {"H159–Br160": 1.42}, "stiff_vibrations_per_cm": [2637], "bonded_neighbours_Å": {"H159": "Br160 1.42", "Br160": "H159 1.42"}, "loewdin_charges_e": {"H159": 0.22, "Br160": -0.14, "mean of all atoms": 0.04}, "homo_lumo_gap_eV": {"r²SCAN+rVV10": 6.8, "HSE06-D3(BJ)": 7.32}}]}, "structures": {"about": "Positions in Å of the reacting groups and the atoms that hold them, with the vacuum along +z. The slab is periodic in its plane, so two bonded atoms may be printed a cell apart. The minima and saddles are r²SCAN+rVV10's.", "the path's start": "Si11 8.35 7.69 15.00; Ge12 10.81 7.69 14.95; Si23 7.79 5.76 13.77; Si24 11.44 5.72 13.75; Si27 7.79 9.62 13.77; Si28 11.44 9.66 13.75; H159 7.86 7.69 16.41; Br160 11.72 7.69 17.11", "the saddle": "Si11 8.16 7.69 15.29; Ge12 10.49 7.69 14.67; Si23 7.80 5.84 13.81; Si24 11.43 5.70 13.74; Si27 7.80 9.53 13.81; Si28 11.42 9.67 13.73; H159 11.24 8.96 17.63; Br160 11.99 7.80 17.28", "the path's end": "Si11 8.15 7.69 15.30; Ge12 10.48 7.69 14.69; Si23 7.80 5.84 13.82; Si24 11.43 5.70 13.75; Si27 7.80 9.53 13.81; Si28 11.41 9.66 13.71; H159 11.75 9.46 17.04; Br160 11.99 8.06 17.24"}, "notes_on_the_results": {"doubts": ["At the saddle none of the step's own bonds is clearly forming or breaking: each is either well beyond a bond's length or little changed by the unstable mode, in which H159 moves most. So it's either a very loose saddle or that of another motion on the way, such as a group's turning. Values that rest on it are this path's, and a better path may lie lower."]}, "run_times": ["relaxations with the learned potential PET-MAD and D3(BJ) (160 atoms): 32 s on 8 vCPUs (AMD EPYC).", "search for the step's paths with the learned potential PET-MAD and D3(BJ) (160 atoms): 4,998 s on 16 vCPUs (AMD EPYC).", "r²SCAN+rVV10 relaxation in our DFT code, with the learned potential PET-MAD choosing the steps, 4 runs (158 to 160 atoms): 46 to 90 s each on 16 vCPUs (AMD EPYC, Intel Xeon).", "r²SCAN+rVV10 single point in our DFT code, with a search for lower electronic states, 8 runs (158 to 160 atoms): 88 to 360 s each on 16 vCPUs (AMD EPYC).", "r²SCAN+rVV10 search for saddles and their ends in our DFT code, with the learned potential PET-MAD choosing the steps (160 atoms): 17,188 s on 16 vCPUs (AMD EPYC).", "r²SCAN+rVV10 relaxation of a molecule in our DFT code, with the learned potential PET-MAD choosing the steps (2 atoms): 12 s on 8 vCPUs (AMD EPYC).", "r²SCAN+rVV10 single point of a molecule in our DFT code, with a search for lower electronic states (2 atoms): 15 s on 8 vCPUs (AMD EPYC).", "rev-vdW-DF2 single point of a molecule in our DFT code, with a search for lower electronic states (2 atoms): 31 s on 8 vCPUs (Intel Xeon).", "RPBE single point of a molecule in our DFT code, with a search for lower electronic states (2 atoms): 6 s on 8 vCPUs (AMD EPYC).", "HSE06-D3(BJ) single point of a molecule in our DFT code, with a search for lower electronic states (2 atoms): 33 s on 8 vCPUs (Intel Xeon).", "ωB97M-V single point of a molecule in our DFT code, with a search for lower electronic states (2 atoms): 77 s on 8 vCPUs (Intel Xeon).", "rev-vdW-DF2 single point in our DFT code, with a search for lower electronic states (160 atoms): 81 s on 16 vCPUs (AMD EPYC).", "RPBE single point in our DFT code, with a search for lower electronic states (160 atoms): 52 s on 16 vCPUs (AMD EPYC).", "HSE06-D3(BJ) single point in our DFT code, with a search for lower electronic states (160 atoms): 23 s on one H200.", "ωB97M-V single point in our DFT code, with a search for lower electronic states (160 atoms): 63 s on one H200.", "rev-vdW-DF2 single points on 3 structures in our DFT code, with a search for lower electronic states (160 atoms): 161 s on 16 vCPUs (AMD EPYC).", "RPBE single points on 3 structures in our DFT code, with a search for lower electronic states (160 atoms): 176 s on 16 vCPUs (AMD EPYC).", "HSE06-D3(BJ) single points on 3 structures in our DFT code, with a search for lower electronic states (160 atoms): 64 s on one H200.", "ωB97M-V single points on 3 structures in our DFT code, with a search for lower electronic states (160 atoms): 187 s on one H200.", "r²SCAN+rVV10 force constants by finite differences in our DFT code, 4 runs (158 to 160 atoms): 402 to 610 s each on 16 vCPUs (AMD EPYC).", "r²SCAN+rVV10 force constants by finite differences in our DFT code (2 atoms): 56 s on 8 vCPUs (Intel Xeon).", "single points of a molecule or a capped cluster in HSE06-D3(BJ), ωB97M-V, r²SCAN+rVV10, in a triple-zeta basis, in our DFT code, 5 runs (2 to 23 atoms): 3 to 30 s each on 8 vCPUs (AMD EPYC).", "CCSD(T) of a molecule or a capped cluster in a triple-zeta basis, with MP2 in a quadruple-zeta one, in our DFT code, 4 runs (21 to 23 atoms): 90 to 248 s each on 32 vCPUs (AMD EPYC, Intel Xeon).", "CCSD(T) of a molecule or a capped cluster in a triple-zeta basis, with MP2 in a quadruple-zeta one, in our DFT code (2 atoms): 4 s on 8 vCPUs (AMD EPYC)."]}